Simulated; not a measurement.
{"formula": "IrO2", "space_group": "P4_2/mnm", "property": "electric field gradients and quadrupole couplings", "method": {"name": "r²SCAN", "program": "dft", "known_error": "These runs use's own PAW data, which differ from the ground state's."}, "notes": ["The gradients are for atoms at rest. Vzz is the tensor's principal value of largest size. A coupling is the size of eQVzz/h, for the isotope's tabulated quadrupole moment Q (Stone, IAEA, INDC(NDS)-0833, 2021).", "Spin–orbit coupling is left out, which can move the gradients at and beside Ir. In our tests it moved some heavy elements' by next to nothing, and Bi's in Bi₂Se₃ by over half."], "caution": "Some of these results are doubtful; see the notes after them.", "values": {"sites": {"Ir": {"Vzz_1e21_V_per_m2": -13.9, "asymmetry": 0.72, "Vzz_axis": "along c", "isotope": "191Ir", "quadrupole_coupling_size_MHz": 274, "highest_NQR_line_MHz": 148}, "O": {"Vzz_1e21_V_per_m2": -9.22, "asymmetry": 0.16, "isotope": "17O", "quadrupole_coupling_size_MHz": 5.71, "highest_NQR_line_MHz": 1.7}}}, "structure": {"cell": {"a": 4.487, "c": 3.162}, "sites": [["Ir", "2a", 0, 0, 0], ["O", "4f", 0.3086, 0.3086, 0]], "relaxed_in": "r²SCAN", "starting_structure": "a calculated one from the Open Quantum Materials Database"}, "ground_state": {"method": "r²SCAN", "program": "dft", "energy_above_hull_meV_per_atom": 0, "magnetic_order": "none"}, "notes_on_the_results": {"notes": ["By Löwdin's projections in the DFT code, Ir's d orbitals hold 7.03 electrons, and dxy + dx²−y² − (dxz + dyz)/2 − dz² is +0.01, with z along the axis of Vzz. These counts move charge from anions to cations, so they compare only between sites with like neighbours, and to about 0.03 electron. A positive imbalance makes Vzz more positive, but uneven p orbitals, which aren't counted, often outweigh it.", "The gradient at Ir is less sure than the known error says.", "At O, a coarser mesh of k-points may change the gradient by up to a quarter, or by 0.04 × 10²¹ V/m² where it is small.", "The remaining notes are on the crystal's structure and ground state.", "The crystal's relaxation began in space group Pnnm with 6 atoms in the primitive cell, and ended within 0.03 Å of the higher symmetry of space group P4_2/mnm."]}, "run_times": {"this_property": ["r²SCAN single point with electric field gradients (6 atoms, 5,832 k-points): 25 s on 4 vCPUs (Intel Xeon).", "r²SCAN single point with electric field gradients on a coarser k-mesh as a check (6 atoms, 2,744 k-points): 12 s on 4 vCPUs (Intel Xeon).", "r²SCAN single point (6 atoms, 1,408 k-points): 9 s on 4 vCPUs (AMD EPYC).", "Together these used 3.1 vCPU-minutes."]}}